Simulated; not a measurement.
{"series": "β-Hydride elimination from NMe2 in Ti(NMe2)Z3, in the gas", "what_changes": "the ligand Z, which stays", "about": "These values are gathered from the members' own records, and the series may have further members that aren't given here. A pair of members is compared in the methods that have both. The methods disagree on it if two put it in opposite orders, each by more than any stated margin, and it's otherwise too close to tell if one is within that margin. Signs are counted likewise. A percentage is null where the mean size is within the margin. Agreement between methods doesn't show that they're right.", "quantities": [{"quantity": "the reaction's enthalpy at 298 K, in kJ/mol", "methods_and_checks": ["Single points, in Gaussian bases, on PBE0-D3(BJ) structures, with shared vibrational and spin–orbit terms. CCSD(T) is in a triple-zeta basis, with MP2's correction to quadruple zeta. A member may never have been made. The check that follows covers only the members that are marked as within it. On 16 measured enthalpies of reductive elimination (of H2, CH4, SiH4 or a halogen, mostly from groups 13 and 14), ωB97M-V is off by a mean of 11 kJ/mol (3.7%), and passes the marks that were set beforehand."], "members": [{"member": "TiCl3(NMe2) (Z = Cl)", "ωB97M-V": 225.7, "PBE0-D3(BJ)": 247.2, "r²SCAN-D4": 248.0, "ωB97M(2)": 244.4, "CCSD(T)": 240.8}, {"member": "Ti(NMe2)4 (Z = NMe2, dimethylamido)", "ωB97M-V": 184.2, "PBE0-D3(BJ)": 201.2, "r²SCAN-D4": 197.5, "ωB97M(2)": 191.0, "CCSD(T)": 191.4}, {"member": "Ti(NMe2)(OMe)3 (Z = OMe, methoxo)", "ωB97M-V": 178.1, "PBE0-D3(BJ)": 197.0, "r²SCAN-D4": 197.4, "ωB97M(2)": 186.7, "CCSD(T)": 186.8}], "agreement": {"margin": 4.0, "all methods": {"on_each_member's_sign": {"agree": 3, "disagree": 0}, "on_each_pair's_order": {"agree": 2, "disagree": 0, "too_close_to_tell": 1}}, "PBE0-D3(BJ) against ωB97M-V": {"on_each_member's_sign": {"agree": 3, "disagree": 0}, "on_each_pair's_order": {"agree": 3, "disagree": 0}, "mean_difference": 19.1, "mean_absolute_difference_as_percent_of_the_mean_size": 9.8, "mean_absolute_difference_in_changes_between_members_as_percent_of_their_mean_size": 9.5}, "r²SCAN-D4 against ωB97M-V": {"on_each_member's_sign": {"agree": 3, "disagree": 0}, "on_each_pair's_order": {"agree": 2, "disagree": 0, "too_close_to_tell": 1}, "mean_difference": 18.3, "mean_absolute_difference_as_percent_of_the_mean_size": 9.3, "mean_absolute_difference_in_changes_between_members_as_percent_of_their_mean_size": 18.9}, "ωB97M(2) against ωB97M-V": {"on_each_member's_sign": {"agree": 3, "disagree": 0}, "on_each_pair's_order": {"agree": 3, "disagree": 0}, "mean_difference": 11.4, "mean_absolute_difference_as_percent_of_the_mean_size": 5.8, "mean_absolute_difference_in_changes_between_members_as_percent_of_their_mean_size": 25.0}, "CCSD(T) against ωB97M-V": {"on_each_member's_sign": {"agree": 3, "disagree": 0}, "on_each_pair's_order": {"agree": 3, "disagree": 0}, "mean_difference": 10.3, "mean_absolute_difference_as_percent_of_the_mean_size": 5.3, "mean_absolute_difference_in_changes_between_members_as_percent_of_their_mean_size": 16.6}}}, {"quantity": "the saddle point's enthalpy over the separate reactants at 298 K, in kJ/mol", "methods_and_checks": ["Single points, in Gaussian bases, on PBE0-D3(BJ) structures, with shared vibrational and spin–orbit terms. CCSD(T) is in a triple-zeta basis, with MP2's correction to quadruple zeta. A member may never have been made. The check that follows covers only the members that are marked as within it. A check on 9 measured activation energies (of β-hydride elimination from alkyls of B, Al and Ga, and of the decay of SiH4, Si2H6 and GeH4) missed its marks, as only 5 gave a saddle in PBE0. With ωB97M-V added for such saddles, 9 of the same cases give one, and ωB97M-V is off by a mean of 10 kJ/mol (6.3%), and most on Si2H6, whose saddle lies under its products. Its changes between like molecules are 83% off, and too few are clear for a verdict."], "members": [{"member": "TiCl3(NMe2) (Z = Cl)", "note": "In enthalpy the saddle lies below the separate products, so parting those takes more than this barrier.", "ωB97M-V": 208.0, "PBE0-D3(BJ)": 219.1, "r²SCAN-D4": 216.6, "ωB97M(2)": 219.4, "CCSD(T)": 215.3}, {"member": "Ti(NMe2)4 (Z = NMe2, dimethylamido)", "ωB97M-V": 196.7, "PBE0-D3(BJ)": 205.6, "r²SCAN-D4": 198.1, "ωB97M(2)": 197.1, "CCSD(T)": 194.8}, {"member": "Ti(NMe2)(OMe)3 (Z = OMe, methoxo)", "ωB97M-V": 184.6, "PBE0-D3(BJ)": 194.9, "r²SCAN-D4": 186.5, "ωB97M(2)": 188.5, "CCSD(T)": 187.1}], "agreement": {"margin": 4.0, "all methods": {"on_each_member's_sign": {"agree": 3, "disagree": 0}, "on_each_pair's_order": {"agree": 3, "disagree": 0}}, "PBE0-D3(BJ) against ωB97M-V": {"on_each_member's_sign": {"agree": 3, "disagree": 0}, "on_each_pair's_order": {"agree": 3, "disagree": 0}, "mean_difference": 10.1, "mean_absolute_difference_as_percent_of_the_mean_size": 5.1, "mean_absolute_difference_in_changes_between_members_as_percent_of_their_mean_size": 9.4}, "r²SCAN-D4 against ωB97M-V": {"on_each_member's_sign": {"agree": 3, "disagree": 0}, "on_each_pair's_order": {"agree": 3, "disagree": 0}, "mean_difference": 3.97, "mean_absolute_difference_as_percent_of_the_mean_size": 2.0, "mean_absolute_difference_in_changes_between_members_as_percent_of_their_mean_size": 30.8}, "ωB97M(2) against ωB97M-V": {"on_each_member's_sign": {"agree": 3, "disagree": 0}, "on_each_pair's_order": {"agree": 3, "disagree": 0}, "mean_difference": 5.23, "mean_absolute_difference_as_percent_of_the_mean_size": 2.7, "mean_absolute_difference_in_changes_between_members_as_percent_of_their_mean_size": 47.0}, "CCSD(T) against ωB97M-V": {"on_each_member's_sign": {"agree": 3, "disagree": 0}, "on_each_pair's_order": {"agree": 3, "disagree": 0}, "mean_difference": 2.63, "mean_absolute_difference_as_percent_of_the_mean_size": 2.0, "mean_absolute_difference_in_changes_between_members_as_percent_of_their_mean_size": 39.3}}}]}